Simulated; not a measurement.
{"formula": "La2YMgTe5", "space_group": "Cmc2_1", "property": "orbital make-up of the electronic states", "method": {"name": "r²SCAN+rVV10, with Löwdin's projections of the states", "program": "our DFT code", "known_error": "In our tests on 61 crystals, our DFT code and VASP agreed within 0.05 eV on a centre and 1 point on a share nine times in ten, but another choice of orbitals often changes a share by 10 to 60% of itself, and typically moves a centre by 0.1 eV, or by 0.3 for an early metal's d and 0.7 for a metal's p."}, "notes": ["Our DFT code projects the states on free atoms' orbitals, made orthogonal by Löwdin's method, and our own script averages over energy, so counts and shares are approximate.", "A shell's centre is the mean energy of the middle 80% of its filled states, over all its element's atoms, and its marks are the means around their 10% and 90% points. Its count includes its share of the bonds, so a formally empty shell has one too.", "Energies are from the Fermi level, and states are counted down to −12 eV, or −17 for La 5d, Y 4d, Te 5s and Te 5p. A shell may have gaps between its marks, so its centre is a mean and needn't be a level. Weight in a distant band can pull a mark far out, and the centre too.", "Densities of states are of both spins, and are converged to about 5%, except beside narrow peaks and in dips. Those at the Fermi level are averaged over about 0.1 eV, so beside a steep edge they take in its tail.", "The rest of the states lies in shells that aren't named, such as most elements' outer s, or in no orbital, as between the atoms. Most metals' empty p shells aren't projected on, so their neighbours' counts and shares take in part of that weight.", "The d shells of La and Y are wide enough to take in part of the neighbours' states, so their weight in the filled states and at the Fermi level can be too high.", "The f shell of La is empty in the free atom, so its count is mixed in from other states, and its weight in the filled states and at the Fermi level depends much on the projection.", "These states are calculated without spin–orbit coupling, which would split Te 5p."], "structure": {"cell": {"a": 4.404, "b": 19.025, "c": 13.557}, "sites": [["La", "4a", 0, 0.1129, 0], ["La", "4a", 0, 0.1322, 0.375], ["Y", "4a", 0, 0.2027, 0.6697], ["Mg", "4a", 0, 0.4472, 0.2331], ["Te", "4a", 0, 0.047, 0.6184], ["Te", "4a", 0, 0.2861, 0.0133], ["Te", "4a", 0, 0.3116, 0.3306], ["Te", "4a", 0, 0.3622, 0.6829], ["Te", "4a", 0, 0.4945, 0.9124]], "relaxed_in": "r²SCAN+rVV10", "starting_structure": "a calculated one from the Alexandria database"}, "values": {"filled_shells": {"La 5d": {"electrons_per_atom": 1.9, "centre_eV": null, "lower_mark_eV": null, "upper_mark_eV": -1.1}, "La 4f": {"electrons_per_atom": 0.2, "centre_eV": -2.46, "lower_mark_eV": -4.3, "upper_mark_eV": -0.1}, "Y 4d": {"electrons_per_atom": 2.0, "centre_eV": null, "lower_mark_eV": null, "upper_mark_eV": -1.2}, "Te 5s": {"electrons_per_atom": 1.7, "centre_eV": -12.29, "lower_mark_eV": -12.8, "upper_mark_eV": -11.4}, "Te 5p": {"electrons_per_atom": 4.7, "centre_eV": -3.9, "lower_mark_eV": -5.4, "upper_mark_eV": -2.5}}, "states_at_the_fermi_level_per_eV_per_atom": 0.32, "mean_states_per_eV_per_atom_in_ranges_from_the_fermi_level": {"−1.5 to 0 eV": 0.074, "−0.3 to 0 eV": 0.19, "0 to 0.3 eV": 0.7, "0 to 1.5 eV": 2.8}, "shares_at_the_fermi_level_percent": {"La 5d": 45, "Y 4d": 20, "La 4f": 19, "Te 5p": 7, "Te 5s": 1, "the rest": 8}, "states_at_the_fermi_level_per_eV_per_atom_of_its_element": {"La 5d": 0.64, "La 4f": 0.28, "Y 4d": 0.59, "Te 5s": 0.006, "Te 5p": 0.04}}, "ground_state": {"method": "r²SCAN+rVV10", "program": "our DFT code", "energy_above_hull_meV_per_atom": 38, "magnetic_order": "none"}, "notes_on_the_results": {"notes": ["Part of La 5d lies far down, among the s bands, which pull its lower mark down to −9.9 eV, and can pull its centre too, which comes out at −4.07 eV, so neither is given as a value.", "Part of Y 4d lies far down, among the s bands, which pull its lower mark down to −10.0 eV, and can pull its centre too, which comes out at −4.11 eV, so neither is given as a value.", "Within 1.5 eV of the Fermi level the density of states, per eV and atom and averaged over about 0.1 eV, is highest (8.77) at +0.85 eV. It stays above half of that from +0.73 to +1.03 eV. Unaveraged, it is under 0.002, as in a gap or a very light band, from about −1.83 to −1.03 eV."]}, "run_times": {"this_property": ["Our DFT code, r²SCAN+rVV10 single point with density of states (18 atoms, 192 k-points, 1,125-point k-mesh for the density of states): 7.9 min on 16 vCPUs (Intel Xeon)."]}}